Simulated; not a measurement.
{"formula": "ScFeGa", "space_group": "Imma", "property": "magnetic ground state among collinear orders", "method": {"name": "r²SCAN", "program": "dft", "known_error": "On metals of V to Ni other than oxides and halides in our tests, it told rightly whether a magnet has a net moment or is an antiferromagnet in 82 of 96, made strong magnets' net moments 14% too large on average, and gave moments to 13 of 22 that have no magnetic order. Its competing phases and elements may have used any of our builds. Put on one zero, their energies agreed within 0.13 meV per atom in nine of ten, but about one magnetic run in fifty ended in another state."}, "notes": ["The moments are spins alone, and a site's is that within a sphere whose radius is about 0.4 of its atom's shortest bond.", "Moments that are too large can reverse the polarisation's sign, as they do in iron.", "r²SCAN puts the magnetic metals Cr, Fe and Co too low in energy beside many of their compounds, so one that has been made can seem unstable, most of all where that element is among its competing phases.", "In our tests r²SCAN made most magnetic metals' net moments too large, a few by over half. A weak moment can be several times too large, and even a large one may not be real."], "caution": "Some of these results are doubtful; see the notes after them.", "structure": {"cell": {"a": 5.059, "b": 5.204, "c": 7.193}, "sites": [["Sc", "4e", 0, 0.25, 0.6164], ["Fe", "4c", 0.25, 0.25, 0.25], ["Ga", "4a", 0, 0, 0]], "relaxed_in": "r²SCAN", "starting_structure": "a calculated one from the Alexandria database"}, "values": {"magnetic_order": "ferromagnetic", "kind_of_order_is_decided_in_this_method": true, "net_moment_μB_per_formula_unit": 1.65, "magnetisation_T": 0.41, "site_moments_μB": {"Sc": -0.4, "Fe": 2.49, "Ga": -0.04}, "spin_polarisation_at_fermi_level_percent": -23, "list_of_orders": [{"order": "parallel spins", "energy_meV_per_magnetic_atom": 0}, {"order": "spins opposed in none of the Fe–Fe pairs at 2.53 Å, 1/4 at 4.44 Å and half at 5.20 Å", "energy_meV_per_magnetic_atom": 22}, {"order": "spins opposed in none of the Fe–Fe pairs at 2.53 Å, half at 4.44 Å and all at 5.20 Å", "energy_meV_per_magnetic_atom": 38}, {"order": "spins opposed in none of the Fe–Fe pairs at 2.53 Å, all at 4.44 Å and none at 5.20 Å", "energy_meV_per_magnetic_atom": 51}, {"order": "spins opposed in all of the Fe–Fe pairs at 2.53 Å, all at 4.44 Å and none at 5.20 Å", "energy_meV_per_magnetic_atom": 207}]}, "ground_state": {"method": "r²SCAN", "program": "dft", "energy_above_hull_meV_per_atom": 35}, "notes_on_the_results": {"notes": ["By their coarse meshes of k-points, the list's energies can be several meV off.", "The polarisation is averaged over about 0.1 eV, and is negative since it favours the minority spin.", "The opposed moments on Sc are too small to count in the order's name, and over 0.5 μB they would make it ferrimagnetic.", "This is the lowest state found from 12 collinear starts. The list's distances and energies, per Fe, are from rougher runs with fewer k-points, on the structure relaxed from parallel spins. With the two compared states relaxed and with the full k-points, the best other state of short period (spins opposed in none of the pairs at 2.53 Å, half at 4.44 Å and all at 5.20 Å) lies 33 meV per Fe higher. An order that turns over less often, as with two layers up and two down, or unevenly, as with one spin in four, lies closer to parallel spins, at +19.5 meV per Fe with the full k-points, but isn't counted as the best other state. The list leaves out further states, from +131 up."]}}